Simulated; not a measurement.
{"title": "The residual resistivity of IrAl (CsCl type) with Ti on sites of Al, 2.8 for each 100 of all its sites, which is 6% of its Al sites", "composition, at.%": {"Ir": 50.0, "Al": 47.2, "Ti": 2.8}, "the perfect crystal": "IrAl (CsCl type), Pm-3m (221)", "series": ["The residual resistivity of IrAl (CsCl type) with Ti on sites of Al", "The residual resistivity of IrAl (CsCl type) with defects, about 3 for each 100 of all the crystal's sites", "The residual resistivity of aluminides with Ti on sites of Al, about 3 for each 100 of all the crystal's sites"], "method": "The Kubo–Greenwood formula, summed by our own script on the levels and velocities of plane-wave PAW DFT in VASP 6.6.1, in r²SCAN, PBEsol and LDA, all on structures that PBEsol relaxed at 400 eV on 2×2×2 k-points. Each method has one self-consistent run on each cell, on 8 other inequivalent k-points, at 400 eV, with a Gaussian smearing of 0.1 eV and the PBE PAW datasets Al, Ti_pv and Ir. The runs have no spin, and no moments were tried. A periodic cell conducts perfectly by itself, so each one's conductivity, as a mean over directions, was summed with an added scattering rate η of 0.1 to 0.5 eV (a Lorentzian's half width), and fitted to 1/(ρ + aη) + cη. The result is the cells' mean ρ, and the extrapolation is our own. The atoms are at rest, so it leaves out phonons, as well as grain boundaries, surfaces, spin–orbit coupling and localisation beyond the cell.", "structures found by": "Three supercells of different shapes each had 106 Ir and 106 Al sites. In each, 6 random Al atoms were replaced by Ti. Each cell was shaken and relaxed on the learned potential PET-MAD, and PBEsol then relaxed its atoms and its cell. The disorder is frozen in, and wasn't annealed. We didn't calculate whether the crystal would hold so much, or would hold it in this form, so a real film may instead have other defects, clusters or a second phase.", "our tests": "We compared about 680 of our results with about 3 defects for each 100 sites, in PBEsol, with the dilute limit by another method and program, which they needn't match exactly. In hosts with ample carriers, about 530 defects with no spin gave a median of 0.99 times that limit, with four fifths between 0.78 and 1.22 times, and all between 0.3 and 2.5. Another 70 weak scatterers, whose limit is under 5 µΩ·cm, gave 0.8 to 2.3 times, and 34 that were run with spin 0.2 to 1.9. In semimetals and other hosts with few carriers, 46 gave 0.1 to 3.3 times. That leaves out the cases that we call unresolved and ten whose guests lay in another place, and no larger amount was compared. The functionals share these errors, so their spread is no bound on them.", "lab check": "This method narrowly passed its lab check on crystals. r²SCAN (or PBEsol, for three with moments) was off by a factor of 1.32 on average, where our limit for passing is 1.35, against the measured residual resistivities of 21 crystals with 2 to 26% of vacancies or solutes. It gave 0.6 to 1.3 times the measured value, but 3.5 times for one nitride whose perfect crystal is unstable. It put in the right order all ten pairs that differ only in amount, and whose measured values differ by over 20%. None had interstitials or exchanged atoms, and none was of NiAl, TiN, Ru, Mo, Rh or Ir.", "doubts": ["Spin–orbit coupling, which these values lack, raised the resistivity of a lone defect of their sort by 33% in our other runs.", "Some of these results are doubtful; see the notes after them."], "results": {"r²SCAN": {"the residual resistivity, in µΩ·cm": 44.9, "the same from each cell alone, µΩ·cm": [49.8, 36.4, 48.6], "the same from η of 0.2 to 0.6 eV, µΩ·cm": 70.8, "the same for the perfect crystal, which should give zero, µΩ·cm": 1.2, "states at the Fermi level, per eV and atom": 0.25, "the perfect crystal's states there": 0.18}, "PBEsol": {"the residual resistivity, in µΩ·cm": 44.5, "the same from each cell alone, µΩ·cm": [43.3, 41.8, 48.4], "the same from η of 0.2 to 0.6 eV, µΩ·cm": 68.1, "the same for the perfect crystal, which should give zero, µΩ·cm": 2.0, "states at the Fermi level, per eV and atom": 0.29, "the perfect crystal's states there": 0.19}, "LDA": {"the residual resistivity, in µΩ·cm": 45.7, "the same from each cell alone, µΩ·cm": [42.9, 44.7, 49.4], "the same from η of 0.2 to 0.6 eV, µΩ·cm": 69.0, "the same for the perfect crystal, which should give zero, µΩ·cm": 2.2, "states at the Fermi level, per eV and atom": 0.3, "the perfect crystal's states there": 0.19}}, "the methods' range, as % of their mean": 3, "the resistivity over the number of defects for each 100 of all the sites, µΩ·cm": {"r²SCAN": 16, "PBEsol": 16, "LDA": 16}, "the relaxed cells, in PBEsol": {"density, g/cm³": 13.6, "the perfect crystal's density, g/cm³": 13.6, "swelling over the perfect crystal with as many sites, % by volume (unsure by 0.5 points or more)": 0.7, "the largest principal strain of any cell against the perfect crystal, at equal volumes, % (unsure by up to 2 points)": 0.1, "rms move of the atoms from their sites, Å": 0.01, "shortest and typical distance from an atom of the first element to the nearest of the second, Å": {"Ti–Ti": [3.07, 4.42], "Ti–Al": [2.95, 2.99], "Ti–Ir": [2.59, 2.6], "Al–Al": [2.97, 2.99], "Al–Ir": [2.58, 2.59], "Ir–Ir": [2.97, 2.99]}}, "the first cell": {"vectors, Å": [[0.002, -11.996, 5.995], [3.001, -5.997, -11.986], [14.989, 2.994, 2.994]], "atoms, Å": [["Al", 4.49, -10.51, -7.5], ["Al", 4.5, -16.49, -4.5], ["Al", 4.49, -13.5, -4.5], ["Al", 4.49, -13.5, -1.49], ["Al", 4.49, -10.51, -4.49], ["Al", 4.49, -10.5, -1.49], ["Al", 4.49, -10.5, 1.5], ["Al", 4.49, -10.5, 4.49], ["Al", 4.49, -7.5, -4.49], ["Al", 4.49, -7.5, -1.48], ["Al", 4.49, -7.5, 1.49], ["Al", 4.49, -7.5, 4.49], ["Al", 4.49, -4.48, -7.5], ["Al", 4.49, -4.49, -4.49], ["Al", 4.49, -4.49, -1.48], ["Al", 4.5, -4.51, 1.49], ["Al", 7.5, -10.51, -7.5], ["Al", 4.49, -13.5, 1.5], ["Al", 4.5, -1.5, -1.49], ["Al", 4.49, -1.51, 1.5], ["Al", 7.5, -16.49, -4.5], ["Al", 7.48, -13.49, -4.5], ["Al", 7.5, -13.5, -1.49], ["Al", 7.5, -10.5, -1.49], ["Al", 7.5, -10.5, 1.49], ["Al", 7.5, -7.5, -7.5], ["Al", 7.5, -7.5, -1.49], ["Al", 7.5, -7.5, 1.49], ["Al", 7.51, -7.51, 4.48], ["Al", 10.51, -13.49, -4.5], ["Al", 7.5, -4.49, -7.5], ["Al", 7.5, -4.48, -4.48], ["Al", 7.5, -4.49, -1.49], ["Al", 7.5, -4.5, 1.5], ["Al", 7.51, -4.51, 4.48], ["Al", 7.49, -13.49, 1.51], ["Al", 7.5, -1.5, -1.5], ["Al", 7.5, -1.51, 1.5], ["Al", 10.51, -7.5, -7.5], ["Al", 7.5, -10.5, 7.49], ["Al", 10.51, -13.5, -1.49], ["Al", 10.51, -10.5, -4.5], ["Al", 10.51, -10.5, -1.49], ["Al", 10.5, -10.5, 1.49], ["Al", 10.5, -10.5, 4.49], ["Al", 10.51, -7.5, -4.49], ["Al", 10.51, -7.5, -1.49], ["Al", 10.5, -7.5, 1.49], ["Al", 10.5, -7.5, 4.49], ["Al", 13.51, -13.48, -4.5], ["Al", 10.5, -4.49, -4.49], ["Al", 10.51, -4.49, -1.49], ["Al", 10.5, -4.5, 1.5], ["Al", 10.5, -4.5, 4.49], ["Al", 10.5, -1.5, -4.49], ["Al", 10.5, -1.5, -1.5], ["Al", 10.51, -1.52, 1.5], ["Al", 13.5, -7.51, -7.49], ["Al", 10.5, 1.5, 1.49], ["Al", 13.5, -13.49, -1.5], ["Al", 13.49, -10.5, -4.5], ["Al", 13.5, -10.5, -1.5], ["Al", 13.49, -10.49, 1.49], ["Al", 13.49, -10.49, 4.49], ["Al", 13.5, -7.51, -4.49], ["Al", 13.5, -7.5, -1.5], ["Al", 13.49, -7.5, 1.5], ["Al", 13.49, -7.5, 4.49], ["Al", 13.49, -7.5, 7.49], ["Al", 13.5, -4.5, -7.49], ["Al", 13.49, -4.51, -4.5], ["Al", 13.49, -4.51, -1.5], ["Al", 13.49, -4.51, 1.51], ["Al", 13.49, -4.51, 4.49], ["Al", 16.49, -10.5, -4.5], ["Al", 13.5, -1.5, -4.49], ["Al", 13.49, -1.5, -1.5], ["Al", 13.49, -1.5, 1.5], ["Al", 13.48, -1.51, 4.48], ["Al", 13.49, 1.5, 1.5], ["Al", 16.49, -4.5, -7.5], ["Al", 16.48, -13.49, -1.51], ["Al", 16.49, -10.5, -1.5], ["Al", 16.49, -10.5, 1.49], ["Al", 1.5, -13.49, 1.5], ["Al", 16.49, -7.51, -4.5], ["Al", 16.48, -7.51, -1.49], ["Al", 1.5, -10.5, -1.5], ["Al", 1.5, -10.5, 1.5], ["Al", 1.5, -10.5, 4.49], ["Al", 16.49, -4.51, -4.5], ["Al", 16.49, -4.51, -1.49], ["Al", 1.5, -7.51, -1.49], ["Al", 1.5, -7.5, 1.5], ["Al", 4.49, -13.5, -7.5], ["Al", 16.48, -1.5, -4.5], ["Al", 1.49, -4.5, -1.49], ["Al", 1.5, -4.5, 1.49], ["Al", 1.5, -1.49, -1.49], ["Al", 4.5, -7.5, -10.49], ["Ti", 4.49, -7.5, -7.51], ["Ti", 7.51, -10.54, -4.49], ["Ti", 7.5, -10.5, 4.5], ["Ti", 7.5, -7.47, -4.48], ["Ti", 10.51, -4.49, -7.5], ["Ti", 1.49, -4.49, -4.49], ["Ir", 14.98, -3.01, 5.99], ["Ir", 17.99, -14.99, -3.0], ["Ir", 3.0, -14.99, -6.0], ["Ir", 2.99, -14.99, -3.0], ["Ir", 2.99, -12.0, -5.99], ["Ir", 2.99, -12.0, -2.99], ["Ir", 2.99, -11.99, 0.0], ["Ir", 3.0, -11.99, 3.0], ["Ir", 2.99, -9.01, -9.0], ["Ir", 2.99, -9.01, -5.99], ["Ir", 3.0, -9.0, -2.99], ["Ir", 2.99, -9.0, 0.0], ["Ir", 2.99, -9.0, 2.99], ["Ir", 2.99, -5.99, -9.0], ["Ir", 3.0, -5.99, -5.99], ["Ir", 3.0, -6.0, -2.98], ["Ir", 2.99, -6.0, 0.0], ["Ir", 2.99, -6.01, 2.99], ["Ir", 3.0, -2.99, -6.0], ["Ir", 3.0, -2.99, -2.98], ["Ir", 3.0, -3.0, 0.0], ["Ir", 2.99, 0.0, 0.0], ["Ir", 5.99, -14.99, -6.0], ["Ir", 6.0, -14.99, -3.0], ["Ir", 5.99, -12.01, -6.01], ["Ir", 5.99, -12.01, -2.98], ["Ir", 5.99, -12.0, 0.01], ["Ir", 5.99, -12.0, 2.99], ["Ir", 6.0, -9.01, -9.0], ["Ir", 6.0, -9.01, -5.99], ["Ir", 5.99, -9.0, -2.99], ["Ir", 5.99, -9.0, 0.0], ["Ir", 5.99, -9.0, 2.98], ["Ir", 5.99, -8.99, 5.99], ["Ir", 6.0, -5.99, -9.0], ["Ir", 5.99, -5.98, -5.99], ["Ir", 5.99, -5.99, -2.98], ["Ir", 6.0, -6.0, 0.0], ["Ir", 6.0, -6.01, 2.99], ["Ir", 5.99, -2.99, -5.99], ["Ir", 5.99, -2.99, -2.99], ["Ir", 6.0, -3.0, 0.0], ["Ir", 6.0, -3.01, 2.99], ["Ir", 5.99, -0.01, 0.01], ["Ir", 9.0, -14.98, -3.01], ["Ir", 9.01, -12.01, -6.01], ["Ir", 9.01, -12.01, -2.98], ["Ir", 9.0, -12.0, 0.01], ["Ir", 9.01, -12.0, 2.99], ["Ir", 9.0, -9.0, -6.0], ["Ir", 9.0, -9.0, -2.99], ["Ir", 9.01, -9.0, 0.0], ["Ir", 9.01, -8.99, 2.98], ["Ir", 9.01, -8.99, 6.0], ["Ir", 9.0, -6.0, -9.01], ["Ir", 9.0, -5.99, -5.99], ["Ir", 9.01, -5.99, -2.98], ["Ir", 9.0, -6.0, 0.0], ["Ir", 9.0, -6.0, 2.99], ["Ir", 8.99, -2.99, -5.98], ["Ir", 9.0, -3.0, -2.99], ["Ir", 9.0, -3.0, 0.0], ["Ir", 9.0, -3.01, 2.99], ["Ir", 9.01, -0.01, 0.01], ["Ir", 12.02, -14.99, -3.01], ["Ir", 12.01, -12.0, -6.0], ["Ir", 12.0, -12.0, -3.0], ["Ir", 12.0, -12.0, 0.0], ["Ir", 12.0, -12.0, 3.0], ["Ir", 12.0, -9.0, -6.0], ["Ir", 12.0, -9.0, -2.99], ["Ir", 12.0, -9.0, 0.0], ["Ir", 12.0, -9.0, 2.99], ["Ir", 12.0, -9.0, 5.99], ["Ir", 12.01, -6.01, -9.0], ["Ir", 12.01, -6.01, -5.99], ["Ir", 12.0, -6.0, -2.99], ["Ir", 12.0, -6.0, 0.0], ["Ir", 12.0, -6.0, 3.0], ["Ir", 12.0, -6.0, 5.99], ["Ir", 12.01, -2.99, -5.98], ["Ir", 12.0, -3.0, -2.99], ["Ir", 12.0, -3.01, 0.0], ["Ir", 11.99, -3.01, 3.0], ["Ir", 12.0, 0.0, 0.0], ["Ir", 11.99, 0.0, 2.99], ["Ir", 15.0, -14.99, -3.0], ["Ir", 15.0, -12.0, -3.0], ["Ir", 14.99, -11.99, 0.0], ["Ir", 14.98, -11.99, 2.99], ["Ir", 14.99, -9.0, -6.0], ["Ir", 14.99, -9.0, -3.0], ["Ir", 14.99, -9.0, 0.0], ["Ir", 14.99, -9.0, 2.99], ["Ir", 14.99, -9.0, 5.99], ["Ir", 14.99, -6.01, -6.0], ["Ir", 14.99, -6.01, -3.0], ["Ir", 14.99, -6.01, 0.0], ["Ir", 14.99, -6.0, 3.0], ["Ir", 14.99, -6.0, 5.99], ["Ir", 14.99, -3.0, -6.0], ["Ir", 14.99, -3.01, -3.0], ["Ir", 14.98, -3.01, 0.01], ["Ir", 14.99, -3.01, 3.0], ["Ir", 14.98, 0.01, 0.01], ["Ir", 14.98, 0.0, 3.0]]}, "notes_on_the_results": {"doubts": ["In r²SCAN, PBEsol and LDA a higher range of η moves the value by over 20%."]}, "run_times": ["relaxations with the learned potential PET-MAD, and not DFT, 4 runs (212 atoms): 20 to 33 s each on 4 vCPUs (AMD EPYC).", "PBEsol relaxation, in VASP, 4 runs (212 atoms): 726 to 1,219 s each on 32 vCPUs (AMD EPYC).", "r²SCAN single point with optical matrix elements, in VASP, 6 runs (212 atoms): 1,702 to 3,025 s each on 32 vCPUs (AMD EPYC).", "PBEsol single point with optical matrix elements, in VASP, 6 runs (212 atoms): 1,143 to 2,619 s each on 32 vCPUs (AMD EPYC).", "LDA single point with optical matrix elements, in VASP, 6 runs (212 atoms): 776 to 2,230 s each on 32 vCPUs (AMD EPYC, Intel Xeon)."]}